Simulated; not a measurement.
{"formula": "GdCo3O6", "space_group": "C2/m", "property": "band gap", "method": {"name": "HSE06, without phonons or spin–orbit coupling", "program": "dft", "known_error": "In our tests on eight compounds of Cr, Fe, Co or Ni without moments, HSE06's gap was always wider than the measured one, by 0.5 to 2.3 eV, about as much as it lay above plain r²SCAN's."}, "notes": ["The least direct gap is taken within one spin.", "If this gap lies between the filled and the empty d levels of Co, HSE06 may overstate it, since in pyrite it sets such levels over 1 eV farther apart than GW does (Zhang and Jiang, 2021, Front. Chem. 9, 747972).", "HSE06's band edges were sought on its k-mesh, at points where the ground state's bands lie at or near their edges, and where its own levels pointed to a narrower gap. So a place that symmetry doesn't fix is usually taken from those bands, and is only rough.", "HSE06 with spin–orbit coupling isn't set up here for magnets.", "Coordinates of k are in the reciprocal axes of the conventional cell.", "The remaining notes are on the crystal's structure and ground state.", "r²SCAN+U can choose the wrong magnetic order, or give one to a crystal that really has none."], "caution": "The crystal's structure or ground state is in some doubt; see the notes after the results.", "values": {"band_gap_eV": 4.11, "gap_type": "indirect", "valence_top_at": "near k = (0.14, 0.49, 0.41)", "conduction_bottom_at": "near k = (0.49, 0, −0.46)", "least_direct_gap_eV": 4.2, "least_direct_gap_at": "near k = (0.44, 0, −0.48)", "band_gap_with_spin_orbit_eV": null, "sizes_of_the_largest_moments_within_atomic_spheres_μB": {"Gd": 6.87}}, "structure": {"cell": {"a": 4.884, "b": 8.454, "c": 5.566, "beta": 106.91}, "sites": [["Gd", "2a", 0, 0, 0], ["Co", "2d", 0, 0.5, 0.5], ["Co", "4h", 0, 0.1683, 0.5], ["O", "4i", 0.227, 0, 0.6879], ["O", "8j", 0.2306, 0.3343, 0.6897]], "relaxed_in": "r²SCAN+U (U = 2.3 eV on Co)", "starting_structure": "a guess, made by putting other elements into another crystal's structure, and relaxing or resizing it with learned potentials"}, "ground_state": {"method": "r²SCAN+U", "program": "dft", "energy_above_hull_meV_per_atom": 20, "band_gap_eV": 2.77, "magnetic_order": "ferromagnetic", "kind_of_order_is_decided_in_this_method": false}, "notes_on_the_results": {"notes": ["Both edges belong to the majority spin.", "The remaining notes are on the crystal's structure and ground state.", "The magnetic order is undecided, since the lowest states are too close to rank with confidence."]}, "run_times": {"this_property": ["HSE06 single point with band energies (10 atoms, 63 k-points, bands at 13 k-points, spin-polarised): 25 s on 16 vCPUs (Intel Xeon)."]}}